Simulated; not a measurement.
{"formula": "Sr2Au7In2", "space_group": "C2/m", "property": "optical response and colour of a metal", "method": {"name": "r²SCAN", "program": "dft", "known_error": "In our tests on 21 metals, its reflectance near 633 nm missed the measured one by 4 percentage points in the median, but by 19 to 28 in copper, TiN and AuAl₂, and in an earlier test by 38 in VN."}, "notes": ["The spectrum is that of independent particles, without local fields or spin–orbit coupling. The free electrons' damping isn't calculated, but taken as 0.1 eV. The transitions between bands are smeared by 0.1 eV, and their lifetimes, which would smooth peaks and dips, are left out.", "A reflectance is a flat surface's at normal incidence, and the colour is that of its mirror reflection in daylight. They and ε are means over polarisations. The film is free-standing and has that mean ε, and the sunlight is AM1.5G. The sphere is far smaller than the wavelength, and a value for a range is a mean over photon energy.", "r²SCAN puts the filled d bands of Au too high, so any transitions from them begin too low, in a true metal by some tenths of an eV.", "The lowest plasmon is taken as the first energy at which ε₁ rises through zero with an ε₂ under 2, or under 5 if that zero is sharp. The strongest peak of energy loss can lie far higher. Over 8 eV ε₁ often grazes zero, so the plasmon can be many eV wide, and another zero could have counted. Its energy hasn't been tested against measurement."], "structure": {"cell": {"a": 10.657, "b": 9.397, "c": 5.668, "beta": 117.49}, "sites": [["Sr", "4g", 0, 0.2269, 0], ["Au", "2c", 0, 0, 0.5], ["Au", "4i", 0.264, 0, 0.0192], ["Au", "8j", 0.1617, 0.247, 0.6529], ["In", "4i", 0.3038, 0, 0.5491]], "relaxed_in": "r²SCAN", "starting_structure": "a calculated one from the Alexandria database"}, "values": {"unscreened_plasma_energy_of_free_electrons_eV": 5.06, "least_unscreened_plasma_energy_over_polarisations_eV": 4.07, "polarisation_of_plasmon_and_onset": "in the direction in which the crystal conducts best", "lowest_plasmon_eV": 8.44, "interband_onset_eV": null, "reflectance_percent": {"450 nm": 58, "550 nm": 68, "633 nm": 69, "650 nm": 69}, "permittivity_at_633_nm": {"ε1": -12, "ε2": 12}, "interband_ε2": {"0.5 eV": 85, "0.75 eV": 62, "1 eV": 39, "1.25 eV": 26, "1.5 eV": 18, "2 eV": 11, "3 eV": 5.6, "5 eV": 4.8}, "plasmonic_quality_−ε1/ε2_at_633_nm": 0.98, "colour_CIELAB": {"L*": 86, "a*": -2, "b*": 8, "C*": 8}, "sunlight_absorbed_by_an_opaque_piece_percent": 29, "daylight_through_a_10_nm_film_percent": 36, "width_of_hyperbolic_range_eV": 0.0, "absorption_of_a_small_sphere_in_water_um2_per_um3": {"400 to 700 nm": 28, "700 to 1350 nm": 4.3}, "mean_interband_ε2_from_800_to_2500_nm": 43}, "ground_state": {"method": "r²SCAN", "program": "dft", "energy_above_hull_meV_per_atom": 59, "magnetic_order": "none"}, "notes_on_the_results": {"notes": ["The free electrons' plasma energy is 5.06 eV (5.9 along b, 5.1 at 7° from c and 4.1 nearly perpendicular to the bc plane). The plasmon is given for light polarised in the direction in which the crystal conducts best. With the transitions between bands, the lowest plasmon lies at 8.44 eV, where that polarisation's ε₁ rises through zero and ε₂, with the free electrons' part, is 2.0.", "For light polarised in the direction in which the crystal conducts best, the ε₂ of the transitions between bands is already over 1 at 0.3 eV, the lowest energy that is looked at, so no onset is given. A clear window, in which it stays under 1 just above the plasmon, is looked for only where the plasmon lies under 5 eV.", "At 633 nm, by axis, ε is −19 + 9.3i along b, −12 + 13i along c and −4.3 + 13i perpendicular to the bc plane. Depending on the polarisation, the reflectance runs from 55 to 82%, a contrast of 28 points by the unrounded values.", "The absorption of a small sphere of it in water has no strong, clear peak between 0.5 and 5 eV, but rises to 79 μm² per μm³ by 5 eV. The sphere's plasmon needs ε₁ near −3.5 and a small ε₂.", "From 6.10 eV to 8 eV, the highest that is looked at, ε₁ is negative for one polarisation and positive for another, and that is the widest of several such stretches. But to count as hyperbolic it has to be larger in size than ε₂ in both, and no such range is 0.05 eV wide. Within that stretch it comes nearest at 7.47 eV, where ε is −0.37 + 2.4i along b and 0.44 + 2.8i at 53° from a."]}, "run_times": {"this_property": ["r²SCAN single point with independent-particle optics (11 atoms, 256 k-points, 128-point k-mesh for the optics, 172 bands, k·p interpolation between the k-points): 2.4 min on 16 vCPUs (Intel Xeon)."]}}